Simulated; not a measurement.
{"formula": "SrAgBiSe3", "space_group": "P2_1/m", "property": "electronic permittivity and Born charges", "method": {"name": "HSE06 perturbation theory, with the ions held, on the structure from r²SCAN+rVV10", "program": "dft", "known_error": "In our tests of HSE06 on 19 crystals without moments, the electronic permittivity was typically 2% from the measured one, and at worst 35% too low."}, "notes": ["The indices and the reflectance, at normal incidence, hold well below the gap and above the vibrations, and the polarisability is by Clausius and Mossotti's relation. A single permittivity is a mean over directions, and the single index and the reflectance follow from the mean electronic permittivity. The principal indices are listed lowest first, and the birefringence is their spread.", "Tensors have x along a and y in the plane of a and b, and a Born tensor is that of the atom at its site's listed position, with a row for each direction of the field. An element's sites are numbered in the structure's order.", "The structure's stability wasn't tested in HSE06.", "The values leave out spin–orbit coupling.", "The remaining notes are on the crystal's structure and ground state.", "r²SCAN+rVV10 puts Cu's and Ag's filled d levels too high, so such a compound's gap is typically 0.6 to 1.1 eV too narrow, and can close.", "With spin–orbit coupling a gap in r²SCAN+rVV10 is usually too narrow, so it needn't be nearer the real one than the gap without."], "caution": "Some of these results are doubtful; see the notes after them.", "structure": {"cell": {"a": 8.529, "b": 4.209, "c": 9.273, "beta": 103.56}, "sites": [["Ag", "2e", 0.0853, 0.25, 0.0844], ["Sr", "2e", 0.1922, 0.25, 0.746], ["Bi", "2e", 0.6749, 0.25, 0.6599], ["Se", "2e", 0.0954, 0.25, 0.3795], ["Se", "2e", 0.5682, 0.25, 0.34], ["Se", "2e", 0.7475, 0.25, 0.9915]], "relaxed_in": "r²SCAN+rVV10", "starting_structure": "a calculated one from the Alexandria database"}, "values": {"electronic_permittivity": 8.61, "refractive_index": 2.93, "principal_refractive_indices": [2.719, 2.97, 3.102], "birefringence": 0.383, "reflectance_below_the_gap": 0.242, "electronic_polarisability_Å3_per_formula_unit": 27.7, "electronic_permittivity_tensor": [[7.73, 0, 0.61], [0, 9.62, 0], [0.61, 0, 8.48]], "born_charges_e": [{"site": "Ag", "mean": 0.83, "tensor": [[0.8, 0, 0.15], [0, 1.01, 0], [0.37, 0, 0.68]]}, {"site": "Sr", "mean": 3.09, "tensor": [[3.22, 0, -0.57], [0, 2.81, 0], [-0.59, 0, 3.24]]}, {"site": "Bi", "mean": 5.01, "tensor": [[3.57, 0, 1.6], [0, 6.56, 0], [1.14, 0, 4.9]]}, {"site": "Se1", "mean": -3.09, "tensor": [[-3.02, 0, -0.38], [0, -4.1, 0], [-0.4, 0, -2.16]]}, {"site": "Se2", "mean": -3.17, "tensor": [[-2.94, 0, -0.4], [0, -3.94, 0], [-0.09, 0, -2.64]]}, {"site": "Se3", "mean": -2.66, "tensor": [[-1.63, 0, -0.4], [0, -2.33, 0], [-0.43, 0, -4.03]]}]}, "ground_state": {"method": "r²SCAN+rVV10", "program": "dft", "energy_above_hull_meV_per_atom": 31, "magnetic_order": "none"}, "notes_on_the_results": {"notes": ["Those differ slightly, which adds to the error of any difference between the runs, and can by itself fail a check.", "The field's k-mesh was a little too coarse. So HSE06's response is corrected by two thirds of the change that r²SCAN shows from that mesh to a converged one, since HSE06's electronic permittivity changed by about that share in our tests. Uncorrected, the mean electronic permittivity is 8.44.", "Where the gap without exact exchange is narrow or closed, as it is here, HSE06's electronic permittivity can be far off. In our test on PbS, as HSE06 relaxed it, it was 24% too low."]}, "run_times": {"this_property": ["HSE06 single point (12 atoms, 30 k-points): 31 s on 16 vCPUs (Intel Xeon).", "HSE06 DFPT permittivity and Born charges with their ground state (12 atoms, 30 k-points): 6.7 min on 32 vCPUs (AMD EPYC).", "r²SCAN DFPT permittivity and Born charges with their ground state (12 atoms, 30 k-points): 83 s on 16 vCPUs (Intel Xeon).", "r²SCAN DFPT permittivity and Born charges with their ground state (12 atoms, 72 k-points, further k-points of its own for the field's response): 68 s on 16 vCPUs (AMD EPYC).", "Together these used 4.4 vCPU-hours."]}}